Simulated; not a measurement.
{"formula": "CaEu(OH)2Br2", "space_group": "P3m1", "property": "effective masses", "method": {"name": "r²SCAN without spin–orbit coupling or phonons, as the bare bands' conductivity masses, averaged over each edge's carriers at 300 K", "program": "The DFT code and BoltzTraP2 26.3.1", "known_error": "We have no test on magnets or on bands as narrow as its holes', whose masses depend strongly on the functional, and whose real carriers often hop as small polarons."}, "notes": ["A carrier's mass is the harmonic mean over directions.", "The distance to the next band is the least at one k-point, among the states within 0.1 eV of the edge.", "A density-of-states mass is that of one band with both spins which would hold as many carriers.", "Spin–orbit coupling on its heavy atoms can change the masses markedly.", "The moments are held in their order, which a real crystal may have lost at 300 K. Another order, even of nearly the same energy, can halve or double a heavy mass.", "Values are capped at 50 mₑ. A heavier mass is only rough, and the interpolation's noise can make it far too light.", "r²SCAN puts europium's filled 4f states too high, so the holes here may be theirs where a real crystal's aren't.", "The remaining notes are on the crystal's structure and ground state.", "r²SCAN can make the volume of a compound of divalent Eu 5% too small.", "r²SCAN puts europium's filled 4f states too high, so the real gap may be much wider than r²SCAN's.", "r²SCAN can choose the wrong magnetic order, or give one to a crystal that really has none."], "caution": "Some of these results are doubtful; see the notes after them.", "values": {"electron_mass_mₑ": 0.38, "electron_density_of_states_mass_mₑ": 0.24, "effective_density_of_conduction_states_at_300_K_per_cm3": 2.9e+18, "conduction_bottom_at": "Γ", "distance_to_the_next_conduction_band_of_its_spin_eV": 0.76, "distance_to_the_conduction_bottom_of_the_other_spin_eV": 0.13, "hole_mass_mₑ": 20, "hole_masses_by_direction_mₑ": {"in the ab plane": 13, "along c": "over 50"}, "hole_density_of_states_mass_mₑ": 13, "effective_density_of_valence_states_at_300_K_per_cm3": 1.1e+21, "valence_top_at": "K", "distance_to_the_next_valence_band_of_its_spin_eV": 0.02, "distance_to_the_valence_top_of_the_other_spin_eV": "over 3"}, "structure": {"cell": {"a": 4.036, "c": 10.443}, "sites": [["Ca", "1a", 0, 0, 0], ["Eu", "1b", "1/3", "2/3", 0.5005], ["O", "1c", "2/3", "1/3", 0.0541], ["O", "1c", "2/3", "1/3", 0.5673], ["H", "1c", "2/3", "1/3", 0.1468], ["H", "1c", "2/3", "1/3", 0.66], ["Br", "1a", 0, 0, 0.3006], ["Br", "1b", "1/3", "2/3", 0.8127]], "relaxed_in": "r²SCAN", "starting_structure": "a calculated one from the Open Quantum Materials Database"}, "ground_state": {"method": "r²SCAN", "program": "dft", "energy_above_hull_meV_per_atom": 3, "magnetic_order": "ferromagnetic", "kind_of_order_is_decided_in_this_method": false}, "notes_on_the_results": {"notes": ["Holes, whose edge lies at K: 13.2 mₑ in the ab plane and 7100 along c, with a harmonic mean of 19.7. Their density-of-states mass, that of one band with both spins which would hold as many carriers as all their valleys do, is 12.6 mₑ. At the edge's own wavevector, the next band of its spin lies 0.14 eV lower. Among the states within 0.1 eV of the edge, that vertical distance falls to about 0.02 eV. The other spin's edge lies about 4.19 eV lower.", "HSE06 puts the valence top at H, so the holes' masses may differ from these.", "The gap of these bands, 0.90 eV, is well under HSE06's, 2.64, so their edges may be other states than the real ones, or have other shapes.", "The remaining notes are on the crystal's structure and ground state.", "The magnetic order is undecided, since the lowest states are too close to rank with confidence.", "The gap depends on the order: in r²SCAN and on the same k-points, another state, with opposed spins and no net moment, has a gap that is 0.06 eV wider."]}, "run_times": {"this_property": ["r²SCAN single point with band energies, 4 runs (8 atoms, 324 k-points, spin-polarised): from 11 s (bands at 320 k-points) to 25 s (bands at 60 k-points) on 16 vCPUs, summing to 70 s.", "r²SCAN single point with band energies, 2 runs (8 atoms, 324 k-points, spin-polarised): 24 s (bands at 1 k-point) and 42 s (bands at 43 k-points) on 4 vCPUs (Intel Xeon).", "BoltzTraP2, band interpolation and Boltzmann transport (8 atoms, 9 bands, 113 irreducible k-points): 7 s on 4 vCPUs (AMD EPYC).", "Together these used 24 vCPU-minutes."]}}